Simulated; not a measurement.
{"formula": "CrZrNbO6", "space_group": "P4_2nm", "property": "altermagnetism and spin splitting", "method": {"name": "r²SCAN+U (U = 1 eV on Cr)", "program": "dft", "known_error": "Its classing of a given order agreed with a second analysis for all 137 antiferromagnets in our tests, so it is as sure as the calculated order and structure."}, "notes": ["These values belong to the calculated collinear order, which may well not be the real one, and another order would have others.", "In the calculated order, spins are opposed in half of the Cr–Cr pairs at 4.72 Å and in half at 5.73 Å. The real crystal's pattern can be another.", "The remaining notes are on the crystal's structure and ground state.", "In our tests on oxides, the gap in r²SCAN with a U missed measured ones by 0.5 eV on average, and was about as often too wide as too narrow.", "r²SCAN+U can choose the wrong magnetic order, or give one to a crystal that really has none."], "structure": {"cell": {"a": 4.724, "c": 9.301}, "sites": [["Cr", "2a", 0, 0, 0], ["Zr", "2a", 0, 0, 0.3303], ["Nb", "2a", 0, 0, 0.6655], ["O", "4c", 0.1875, 0.1875, 0.8337], ["O", "4c", 0.1989, 0.1989, 0.5098], ["O", "4c", 0.2002, 0.2002, 0.1609]], "relaxed_in": "r²SCAN+U (U = 1 eV on Cr)", "starting_structure": "a calculated one from the Alexandria database"}, "values": {"is_altermagnet": false, "largest_spin_moment_within_a_sphere_μB": 2.44, "best_other_order_less_best_altermagnet_meV_per_magnetic_atom": -0.9}, "ground_state": {"method": "r²SCAN+U", "program": "dft", "energy_above_hull_meV_per_atom": 40, "magnetic_order": "antiferromagnetic"}, "notes_on_the_results": {"notes": ["It isn't an altermagnet, since a translation takes one spin's atoms to the other's, which makes the two spins' bands the same at every k-point. Of the orders that were searched, the best altermagnet lies 0.9 meV per Cr higher."]}}